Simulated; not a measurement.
{"formula": "In3GaO6", "space_group": "R-3", "property": "Seebeck coefficient against doping and temperature", "of": {"carriers": "electrons"}, "method": {"name": "Boltzmann equation at a constant relaxation time, on r²SCAN's bands with spin–orbit coupling", "program": "The DFT code and BoltzTraP2 26.3.1"}, "notes": ["BoltzTraP2 interpolated the bands from 219 k-points that symmetry leaves distinct, and misses further points near the edges by about 3 meV.", "Each mass is that of one parabolic band with as many electrons and the same conductivity or Seebeck coefficient.", "The values without an axis are for grains of all orientations side by side.", "While one sign of carrier conducts, the coefficient depends on how the relaxation time changes with energy, and not on its length. The second set of values has scattering in proportion to the density of states, which in doped crystals missed measurements by more, nearly always falling short, and sometimes had the wrong sign.", "The highest power factor is sought among the dopings of 10¹⁷ to 10²¹ per cm³ that give the coefficient the carriers' own sign, and leave the Fermi level within 0.5 eV of the gap.", "Doping only moves the Fermi level in the static crystal's bands, which is crude at 10²¹ per cm³. Phonon drag and polarons are left out, and whether the crystal can be so doped or so heated isn't calculated.", "The remaining notes are on the crystal's structure and ground state.", "The gap of an oxide of Zn, Cd, In or tetravalent Sn in r²SCAN is often half the real one."], "caution": "Some of these results are doubtful; see the notes after them.", "structure": {"cell": {"a": 8.94, "c": 10.578}, "sites": [["In", "18f", 0.0426, 0.2667, 0.2067], ["Ga", "3a", 0, 0, 0], ["Ga", "3b", 0, 0, 0.5], ["O", "18f", 0.0241, 0.2036, 0.4026], ["O", "18f", 0.0268, 0.185, 0.883]], "relaxed_in": "r²SCAN", "starting_structure": "a calculated one from the Alexandria database"}, "values": {"net_doping_per_cm3": [1e+18, 1e+19, 1e+20, 1e+21], "seebeck_coefficient_microvolt_per_K": {"300 K": [-296, -123, -32, null], "600 K": [-386, -198, -63, null], "900 K": [-440, -248, -92, null]}, "seebeck_coefficient_with_scattering_by_density_of_states_microvolt_per_K": {"300 K": [-248, -87, -16, null], "600 K": [-335, -152, -33, null], "900 K": [-387, -197, -52, null]}, "seebeck_coefficient_by_axis_microvolt_per_K": {"a": {"300 K": [-296, -123, -32, null], "600 K": [-386, -198, -63, null], "900 K": [-440, -248, -92, null]}, "c": {"300 K": [-296, -123, -32, null], "600 K": [-386, -198, -63, null], "900 K": [-440, -248, -92, null]}}, "conductivity_over_relaxation_time_1e18_per_ohm_m_s": {"300 K": [0.13, 1.2, 11, null], "600 K": [0.12, 1.2, 11, null], "900 K": [0.12, 1.2, 10, null]}, "conductivity_over_relaxation_time_by_axis_1e18_per_ohm_m_s": {"a": {"300 K": [0.13, 1.3, 11, null], "600 K": [0.13, 1.2, 11, null], "900 K": [0.12, 1.2, 11, null]}, "c": {"300 K": [0.12, 1.2, 10, null], "600 K": [0.12, 1.2, 10, null], "900 K": [0.11, 1.1, 10, null]}}, "fermi_level_above_the_conduction_band_bottom_eV": {"300 K": [-0.02, 0.07, 0.33, null], "600 K": [-0.1, 0.04, 0.32, null], "900 K": [-0.2, -0.01, 0.31, null]}, "conductivity_mass_in_electron_masses": {"300 K": [0.22, 0.23, 0.26, null], "600 K": [0.23, 0.23, 0.27, null], "900 K": [0.24, 0.24, 0.27, null]}, "seebeck_mass_in_electron_masses": {"300 K": [0.21, 0.22, 0.23, null], "600 K": [0.22, 0.22, 0.23, null], "900 K": [0.22, 0.22, 0.23, null]}, "highest_power_factor_over_relaxation_time_1e10_W_per_m_K2_s": {"300 K": 1.9, "600 K": 5.2, "900 K": 9.4}, "doping_at_that_power_factor_per_cm3": {"300 K": 9e+18, "600 K": 3e+19, "900 K": 5e+19}, "seebeck_coefficient_at_that_power_factor_microvolt_per_K": {"300 K": -130, "600 K": -133, "900 K": -135}, "gap_of_these_bands_eV": 2.03}, "ground_state": {"method": "r²SCAN", "program": "dft", "energy_above_hull_meV_per_atom": 20, "magnetic_order": "none"}, "notes_on_the_results": {"notes": ["The bands have a gap of 2.03 eV, against a gap of 2.03 eV without spin–orbit coupling.", "Within 0.3 eV of their bottom, the conduction bands have minima at Γ (one valley).", "A null Seebeck coefficient at one doping is where the Fermi level would lie over 0.5 eV beyond the gap, which wasn't calculated."], "on_the_method": {"known_error": "In our only tests with gaps over 1 eV in r²SCAN, on three oxides and TiCoSb, whose gaps reach 2.2 eV, it fell short of all 14 measured coefficients, typically by a third."}}, "run_times": {"this_property": ["r²SCAN+SOC single point with band energies, 3 runs (20 atoms, 54 k-points): from 17 s (bands at 35 k-points) to 64 s (bands at 197 k-points) on 16 vCPUs (AMD EPYC), summing to 98 s.", "BoltzTraP2, band interpolation and Boltzmann transport (20 atoms, 14 bands, 219 irreducible k-points): 7 s on 4 vCPUs (AMD EPYC).", "BoltzTraP2, band interpolation and search for valleys (20 atoms, 14 bands, 219 irreducible k-points): 4 s on 4 vCPUs (AMD EPYC).", "Together these used 27 vCPU-minutes."]}}